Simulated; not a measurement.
{"formula": "Cs2ThBrCl5", "space_group": "I4mm", "property": "refractive index and optical absorption", "method": {"name": "r²SCAN+rVV10 by independent particles, moved to HSE06's gap, without excitons, local fields, phonons or spin–orbit coupling", "program": "dft", "known_error": "In our tests on 54 crystals with direct gaps over 1.2 eV, it missed the refractive index measured below the gap by 3% on average, while Abbe numbers were about a quarter too high, and absorption near the edge was often only half the measured."}, "notes": ["The onsets rest on HSE06's gap, which is too narrow in such halides, and leave out excitons, which lower a real edge and so take back part of that error. In our tests on five, that gap lay from 1.5 eV under the measured edge of absorption to 0.3 above it.", "The remaining notes are on the crystal's structure and ground state.", "The gap of a halide in r²SCAN+rVV10 is typically 25 to 35% too narrow, by our tests.", "With spin–orbit coupling a gap in r²SCAN+rVV10 is usually too narrow, so it needn't be nearer the real one than the gap without."], "caution": "Some of these results are doubtful; see the notes after them.", "values": {"refractive_index_at_long_wavelengths": 1.73, "electronic_permittivity": 2.99, "refractive_index_at_589_nm": 1.75, "refractive_index_at_589_nm_by_polarisation": {"across c": 1.75, "along c": 1.76}, "birefringence_at_long_wavelengths": 0.011, "birefringence_at_589_nm": 0.013, "abbe_number": 40, "onset_of_direct_absorption_at_1_per_μm_eV": 6.12, "onset_above_band_gap_eV": 0.24, "onset_of_direct_absorption_at_10_per_μm_eV": 6.21, "direct_absorption_at_589_nm_per_μm": 0, "efficiency_of_an_ideal_solar_cell_0.5_μm_thick_by_direct_absorption_percent": 0.0}, "structure": {"cell": {"a": 7.571, "c": 10.73}, "sites": [["Cs", "4b", 0, 0.5, 0], ["Th", "2a", 0, 0, 0.2489], ["Br", "2a", 0, 0, 0.5137], ["Cl", "2a", 0, 0, -0.0006], ["Cl", "8c", 0.2499, 0.2499, 0.2521]], "relaxed_in": "r²SCAN+rVV10", "starting_structure": "a calculated one from the Alexandria database"}, "ground_state": {"method": "r²SCAN+rVV10", "program": "dft", "energy_above_hull_meV_per_atom": 29, "magnetic_order": "none"}, "notes_on_the_results": {"notes": ["Every transition is moved up by 0.95 eV, which makes the least direct gap 5.89 eV, as in HSE06. That is also its band gap.", "The transition across r²SCAN+rVV10's least direct gap, at Γ, is forbidden or nearly so: its Kane energy 2|p|²/m is under 0.01 eV. The first transition at that point whose mean Kane energy is 1 eV or more lies 0.27 eV higher.", "The polarisations' onsets lie close together: their spread, from where one reaches 1 per μm to where all do, is 0.03 eV.", "Up to 13 eV, the mean ε₂, smoothed by 0.1 eV, has peaks of 4.1 at 7.4 eV, 3.7 at 9.4 eV and 4.2 at 10.8 eV.", "Spin–orbit coupling, which is left out, narrows the least direct gap by 0.19 eV, and may move the onsets by as much.", "The remaining notes are on the crystal's structure and ground state.", "Another structure of this formula, one from our own calculations in space group Ama2, lies 26 meV per atom below the crystal."]}, "run_times": {"this_property": ["HSE06 single point with band energies (9 atoms, 16 k-points, bands at 2 k-points): 13 s on 16 vCPUs (AMD EPYC).", "r²SCAN+rVV10 single point with independent-particle optics (9 atoms, 75 k-points, 101 bands, k·p interpolation between the k-points): 27 s on 4 vCPUs (AMD EPYC).", "r²SCAN+rVV10 single point with independent-particle optics (9 atoms, 75 k-points, 1 k-point for the optics, 41 empty bands): 17 s on 4 vCPUs (AMD EPYC).", "Together these used 6.4 vCPU-minutes."]}}